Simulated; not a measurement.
{"formula": "RbZn2(HPO4)(PO4)", "space_group": "P-1", "property": "point defect", "of": {"defect": "C on O's site", "site": ["O", "2i", 0.4285, 0.6951, 0.5493]}, "method": {"name": "r²SCAN supercell at one k-point, searched from several starting structures in PBEsol, relaxed in VASP, given its energies by single points in our DFT code, corrected for its size, and set against HSE06's band edges", "program": "VASP 6.6.1 for the supercells' structures, with our DFT code for their energies, our DFT code for the band edges and the permittivity, and pydefect 0.10.1 for the correction", "known_error": "Twenty-four acceptors' levels were 0.26 eV from measured ones on average, and mostly too deep; formation energies were 0.5 eV off for Schottky and Frenkel pairs, nearly all in halides, and a like calculation of neutral oxygen vacancies was 0.8 eV off. All those tests but the oxygen vacancies' had VASP's energies for the supercells, and not our DFT code's. The cells weren't relaxed again in our DFT code, which would usually change the energies only slightly. A capture's relaxation and emission peak are more sensitive to that."}, "notes": ["H₂ and O₂ are taken as no richer than at 1000 K and 1 bar, and all else is at 0 K.", "The remaining notes are on the crystal's structure and ground state.", "The gap in r²SCAN is typically 20 to 30% too narrow, by our tests."], "caution": "Some of these results are doubtful; see the notes after them.", "values": {"host_band_gap_eV": 5.96, "stable_charges": [2, 1, 0, -1, -2], "transition_levels": [{"charges": "+2/+1", "above_valence_band_eV": 1.06, "below_conduction_band_eV": 4.9}, {"charges": "+1/0", "above_valence_band_eV": 3.28, "below_conduction_band_eV": 2.68}, {"charges": "0/-1", "above_valence_band_eV": 3.73, "below_conduction_band_eV": 2.23}, {"charges": "-1/-2", "above_valence_band_eV": 4.75, "below_conduction_band_eV": 1.21}], "formation_energy_with_fermi_level_at_valence_band_top_eV": {"+2": null, "+1": 2.04, "0": 5.32, "-1": 9.05, "-2": 13.79}, "formation_energy_with_fermi_level_in_mid_gap_eV": 5.01, "growth_for_these_energies": {"favours_the_defect": "most", "chemical_potentials_from_elements_at_0_K_eV": {"C": -0.26, "O": -1.95}, "in_equilibrium_with": ["H₂ gas at 1000 K and 1 bar", "solid RbZn₄(PO₄)₃ (structure by analogy)", "solid ZnCO₃ from the Materials Project", "solid RbZnPO₄ from the Materials Project", "solid Rb₂Zn₃(P₂O₇)₂ from the Materials Project"]}, "unpaired_electrons": {"+2": null, "+1": 1, "0": 0, "-1": 1, "-2": 0}}, "structure": {"cell": {"a": 5.237, "b": 8.87, "c": 9.76, "alpha": 75.36, "beta": 77.3, "gamma": 73.74}, "sites": [["Rb", "2i", 0.2079, 0.2064, 0.3213], ["Zn", "2i", 0.1144, 0.1166, 0.7734], ["Zn", "2i", 0.3094, 0.3887, 0.8883], ["H", "2i", 0.44, 0.5797, 0.5963], ["P", "2i", 0.17, 0.7443, 0.9506], ["P", "2i", 0.3876, 0.7471, 0.3862], ["O", "2i", 0.0282, 0.2686, 0.9021], ["O", "2i", 0.0706, 0.9046, 0.8528], ["O", "2i", 0.0849, 0.7971, 0.3863], ["O", "2i", 0.1475, 0.6116, 0.8823], ["O", "2i", 0.4285, 0.6951, 0.5493], ["O", "2i", 0.4557, 0.7265, 0.9757], ["O", "2i", 0.4732, 0.3983, 0.6844], ["O", "2i", 0.4834, 0.1119, 0.6801]], "relaxed_in": "r²SCAN", "starting_structure": "a measured one from the Crystallography Open Database"}, "ground_state": {"method": "r²SCAN", "program": "our DFT code", "energy_above_hull_meV_per_atom": 0, "magnetic_order": "none"}, "notes_on_the_results": {"notes": ["Charges from +2 to −2 were calculated, in a supercell of 84 atoms whose images lie 11.4 Å apart. There, at one mean-value k-point, away from Γ, VASP relaxed 19 defect structures with PBEsol, and then, with r²SCAN, the best at each charge that the defect held. A relaxation stops, often at its first step in the second functional, once it is predicted to gain under 4 meV more in the first or 8 meV in the second, and that gain is counted. One that runs out of steps may have up to 50 meV left. The size correction (after Kumagai and Oba) uses a static permittivity of 5.0 to 5.9 by axis. Of the two sites on which it settled, it is on the one that is lowest at a charge of −2, by 0.48 eV in PBEsol. Its other charges were started only there, and on another site its levels may differ. Of the eight sites that O has, only three were calculated.", "Aligned by the mean electrostatic potential, HSE06's valence-band top lies 0.91 eV below r²SCAN's, and its conduction-band bottom 0.40 eV above r²SCAN's, whose gap is 4.65 eV with the supercell's settings. Unless it is said below, a deep level stays put while those edges move, so its depth changes by that edge's shift.", "The formation energies and levels are from single points in our DFT code with r²SCAN, at the same k-point, on the structures that VASP relaxed: the perfect cell's and the defect's at charges of +2, +1, 0, −1 and −2. The elements' energies are our DFT code's too, as the chemical potentials are. The structures, the spins, the orbitals that decide which states count and the relaxation that follows a capture are VASP's. So are r²SCAN's own gap and band edges above, and the energy by which the perfect crystal traps a carrier, which therefore compares only roughly with the energies here.", "At a charge of −2, it has 1 H at 1.09 Å and 1 P at 1.67 Å, where O had 1 H at 1.00 Å and 1 P at 1.59 Å, and lies 1.5 Å off the site, and one O atom has moved 1.9 Å off its site. At a charge of −1, with one unpaired electron and 73% of the atoms' spin on one C, it has 1 H at 1.08 Å and 1 P at 1.73 Å, where O had 1 H at 1.00 Å and 1 P at 1.59 Å, and lies 1.6 Å off the site, and one O atom has moved 2.0 Å away from the defect's site. At a charge of 0, it has 1 H at 1.10 Å and 1 P at 1.76 Å, where O had 1 H at 1.00 Å and 1 P at 1.59 Å, and lies 0.8 Å off the site, and one H atom has moved 1.3 Å off its site. At a charge of +1, with one unpaired electron and 74% of the atoms' spin on one C, it has 1 H at 1.09 Å and 1 P at 1.80 Å, where O had 1 H at 1.00 Å and 1 P at 1.59 Å, and lies 0.9 Å off the site, and one H atom has moved 1.3 Å off its site. At a charge of +2, it has 1 H at 1.09 Å and 1 P at 1.76 Å, where O had 1 H at 1.00 Å and 1 P at 1.59 Å, and lies 0.9 Å off the site, and one O atom has moved 1.5 Å towards the defect's site.", "It didn't settle on every site, so a lower one may have been missed.", "By this method, the last hole at a charge of +2 is bound hardly more deeply, if at all, than one that traps itself in the perfect crystal, which gains 0.84 eV with its self-interaction avoided. So it may belong or pass to the host, and that charge may not be stable. Only the nearest neighbours are listed, so longer bonds may be left out. HSE06 often makes so wide a gap too narrow, by a few tenths of an eV or, in the widest, by over 2 eV, so levels may lie further from one edge or both than is given, and one just inside the true gap may be missed. The edges' error also passes into the formation energies of charged states, and of those with a shallow or localised carrier.", "With two or more holes, this defect may have a lower structure than the search found, since the atoms around it can then bond or move in more ways than were tried. So the values that this is likeliest to change aren't given, and the others are for the structures that were found."]}, "run_times": {"this_property": ["Our DFT code, r²SCAN single point (28 atoms, 24 k-points): 17 s on 4 vCPUs (AMD EPYC).", "Our DFT code, HSE06 single point with band energies (28 atoms, 18 k-points, bands at 1 k-point): 3.2 min on 16 vCPUs (AMD EPYC).", "Our DFT code, r²SCAN single point with band energies (28 atoms, 56 k-points, bands at 4 k-points): 9 s on 16 vCPUs (AMD EPYC).", "Our DFT code, r²SCAN DFPT Γ-point phonons, permittivity and Born charges with their ground state (28 atoms, 24 k-points, further k-points of its own for the field's response): 86 s on 16 vCPUs (AMD EPYC).", "pydefect, finite-size charge corrections, 22 runs: 2 to 3 s each on 4 vCPUs, summing to 52 s.", "Our DFT code, r²SCAN single point, 6 runs (84 atoms, 1 k-point): from 32 s to 72 s (spin-polarised, charged cell) on 4 vCPUs (Intel Xeon), summing to 4.2 min.", "Its runs, timed or not, include those on the perfect crystal, and any on an element, but not those behind its hull of competing phases."]}}